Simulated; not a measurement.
{"step": "[CH3][N]1[SiH2]2[N]([CH3])[C]12[CH3]* → cyclo[C(CH3)N(CH3)SiH2N(CH3)]*", "face": "NiSi(010)", "about": "Part of a network of reactions for the thermal atomic layer deposition of NiSi on itself. The slab was cut from the crystal at rev-vdW-DF2's lattice (a = 5.156, b = 3.364, c = 5.600 Å), and is 6.7 Å thick, with its lowest 40% of atoms held and Ni and Si outermost. In rev-vdW-DF2 its surface energy is 16% above that of the lowest face that was tried, (111), at chemical potentials midway between those of the film's equilibria with its two neighbouring solids. In rev-vdW-DF2's tests of this slab with Cl, CO and an adatom, a finer k-mesh than the energies' moved an energy of adsorption by up to 0.01 eV (0.9%), a wider cell (where the site was the same) by 0.05 eV (3.9%), and more held layers by 0.03 eV (2.3%), where the percentages are of those energies' mean size. Large adsorbates in the wide cell also shift the top atoms sideways, by up to 0.5 Å, which those tests don't cover. ", "method": "Plane-wave PAW DFT in our DFT code. rev-vdW-DF2 made the structures and vibrations, from starts that learned potentials proposed, and r²SCAN+rVV10, optB88-vdW and RPBE are single points on those structures. optB88-vdW is close kin to rev-vdW-DF2, so their agreement shows little, and RPBE has no dispersion, so it binds large fragments too weakly. A star marks what is adsorbed. Each fragment is alone in its cell on a clean face, where a film that grows is crowded and rough. Energies are electronic, with no zero-point energy unless they say so. The slab is Ni40Si40, with its lowest 32 atoms held, in a cell of 1.16 nm² by 22.5 Å, with a dipole correction. Its k-mesh is 2×2 shifted for structures and 3×3 shifted for energies, which are extrapolated from a Gaussian smearing of 0.2 eV. Each energy had a search for lower electronic states. rev-vdW-DF2's also tested for a magnet, and the other methods have spin only where it found one. Wavenumbers are with the slab held still, so by the reduced mass the stretch of a bond to one of its atoms is too low, by up to about half where that atom is much the lighter. Reactants and products are each at their lowest found, and apart, from runs that aren't among those timed here. Atoms count as bonded within 1.22 times the sum of their covalent radii plus 0.1 Å, and hollows of different stacking aren't told apart.", "search": "The learned potential PET-MAD began 18 scans and 40 guesses with the bonds half made, and refined the lowest, which it also tried at 24 other places. Another learned potential climbed from 32 copies of the lowest tops. DFT tried 1 of the lowest paths, and a lower one may exist. Moves between sites and conformers are taken to be faster than the step. One calculator jumped between all these structures, which is the likely cause of any warning on its trajectory's energy.", "known_errors": ["Against 15 barriers of small molecules on Ru, Rh, Ir and NiAl, derived from measurements (three are those of functionals that match molecular beams, one of them RPBE), the mean absolute error was 0.41 eV (46% of the mean size) in rev-vdW-DF2, 0.50 (55%) in r²SCAN+rVV10, 0.35 (39%) in optB88-vdW and 0.16 (18%) in RPBE. On average rev-vdW-DF2 put the 7 from the gas 0.56 eV (77%) too low, the 5 splittings on the surface 0.29 eV (31%) too low and the 3 recombinations 0.28 eV (22%) too high. In rev-vdW-DF2, 29 differences between them of over 0.2 eV (0.87 on average) were 58% off, and 86% had the right sign. So rev-vdW-DF2 missed our pass mark (0.2 eV and 25%, with differences under 50% off and 85% right in sign). RPBE met it. Trends between faces are barely tested. No measured case had a halogen, a precursor or a large ligand, or was on Mo or a silicide.", "A random 162 steps were searched again on PET-MAD alone, about three times as hard and from another seed. In rev-vdW-DF2 its top was over 0.1 eV lower (about 14% of a typical barrier) in 24, and that much higher in 11. Only 10 of the lower ones were converged saddles that lead to the products, and those were at most 0.5 eV lower.", "As a test of the program alone, VASP made r²SCAN+rVV10 single points on the same structures for 1099 steps of smaller fragments without spin. Its barriers differed from our DFT code's by a mean 0.004 eV (0.6% of their mean size), and by at most 0.03."], "outcome": "The top is a saddle that was converged on DFT's forces, with a negative curvature along its mode. DFT relaxations from its two sides gave the structures before and after it. Those could stop at 0.05 eV/Å, so either may be a shelf and no true minimum.", "top_above_the_reactants_eV": {"rev-vdW-DF2": 0.45, "r²SCAN+rVV10": 0.48, "optB88-vdW": 0.38, "RPBE": 0.4, "range": "0.10 eV, 23% of their mean size (0.10 eV without RPBE)"}, "reaction_energy_eV": {"rev-vdW-DF2": -0.26, "r²SCAN+rVV10": -0.28, "optB88-vdW": -0.27, "RPBE": -0.25, "range": "0.03 eV, 11% of their mean size (0.02 eV without RPBE)", "signs": "agree"}, "rates": {"about": "By transition-state theory, at kT/h over the highest in free energy of the top and the two sides, with no tunnelling, diffusion or count of equivalent paths. Where two fragments meet, a constant is per site, and is to be multiplied by both coverages. The adsorbate's atoms vibrate harmonically on a rigid slab, with imaginary modes and those under 50 cm⁻¹ raised to that, which understates the entropy of what is loosely bound.", "°C": [200, 300, 400], "forward": {"rev-vdW-DF2_zero_point_change_to_the_top_eV": 0.0, "rev-vdW-DF2_prefactor_over_the_top_at_300_°C_per_s": "1.4e+13", "log10_rate_constant_per_s": {"rev-vdW-DF2": [8.2, 9.1, 9.8], "r²SCAN+rVV10": [7.9, 8.9, 9.5], "optB88-vdW": [9.0, 9.8, 10.3], "RPBE": [8.8, 9.6, 10.2], "range": [1.1, 0.9, 0.8], "range_without_RPBE": [1.1, 0.9, 0.8]}}, "backward": {"rev-vdW-DF2_zero_point_change_to_the_top_eV": -0.03, "rev-vdW-DF2_prefactor_over_the_top_at_300_°C_per_s": "2.3e+13", "log10_rate_constant_per_s": {"rev-vdW-DF2": [6.0, 7.4, 8.3], "r²SCAN+rVV10": [5.5, 6.9, 7.9], "optB88-vdW": [6.8, 8.0, 8.8], "RPBE": [6.8, 8.0, 8.8], "range": [1.3, 1.1, 0.9], "range_without_RPBE": [1.3, 1.1, 0.9]}}}, "in_rev-vdW-DF2": {"apart": {"[CH3][N]1[SiH2]2[N]([CH3])[C]12[CH3]*": "N to 1 Si; Si to 2 Ni; H to 1 Ni; C to 1 Si", "cyclo[C(CH3)N(CH3)SiH2N(CH3)]*": "C to 1 Si; N to 1 Ni; Si to 2 Ni and 1 Si; H to 1 Ni; N to 1 Si"}, "along_the_path": {"before": {"eV_against_the_top_on_the_structures_mesh": -0.33, "parting_Si6–C14_Å": 2.4, "bonded": "N to 1 Si; Si to 1 Ni; H to 1 Ni; C to 1 Si"}, "top": {"eV_against_the_top_on_the_structures_mesh": 0.0, "parting_Si6–C14_Å": 2.51, "bonded": "N to 1 Si; Si to 1 Ni and 1 Si; C to 1 Si"}, "after": {"eV_against_the_top_on_the_structures_mesh": -0.28, "parting_Si6–C14_Å": 2.78, "bonded": "N to 1 Si; Si to 1 Ni; C to 1 Si"}}, "at_the_top": {"bonds_to_the_slab_Å": {"N5–Si(s)": [1.84], "Si6–Ni(s)": [2.35], "Si6–Si(s)": [2.83], "C14–Si(s)": [2.07]}, "own_bonds_Å": {"C1–N5": 1.49, "N5–Si6": 2.1, "Si6–H7": 1.5, "Si6–H8": 1.54, "Si6–N9": 1.76, "N9–C10": 1.44, "N5–C14": 1.52, "N9–C14": 1.44, "C14–C15": 1.52}, "bader_charge_e": -0.87, "bader_charges_e": {"C1": 0.28, "N5": -1.43, "Si6": 2.31, "N9": -1.38, "C10": 0.35, "C14": 0.11, "C15": 0.01}, "work_function_eV": {"clean": 5.01, "with_it": 4.25}, "d_band_centre_of_the_bonded_atoms_when_clean_eV": -1.77, "largest_move_of_a_slab_atom_Å": 0.21, "wavenumbers_cm-1": "322i 80 111 121 133 156 214 228 236 257 264 273 297 323 342 407 445 504 631 643 675 745 777 873 969 986 1045 1060 1075 1084 1109 1144 1193 1232 1347 1389 1392 1412 1413 1427 1432 1440 1446 1888 2087 2816 2918 2924 2930 2986 2999 3000 3002 3019", "structure_Å": "C1 0.00 0.00 2.70; H2 -0.89 0.65 2.67; H3 0.48 0.05 3.69; H4 -0.33 -1.03 2.52; N5 0.97 0.37 1.64; Si6 2.77 -0.61 2.08; H7 2.06 -1.63 2.92; H8 4.23 -1.05 2.29; N9 2.85 1.07 2.59; C10 3.93 1.86 3.11; H11 3.64 2.43 4.02; H12 4.30 2.60 2.36; H13 4.77 1.20 3.37; C14 1.73 1.66 1.90; C15 0.96 2.71 2.69; H16 0.68 2.34 3.69; H17 0.04 3.01 2.16; H18 1.58 3.61 2.81; Si(s) 0.24 0.20 -0.04; Si(s) 2.41 -2.51 0.01; Ni(s) 3.88 -0.79 0.01; Si(s) 2.38 2.51 0.12"}}, "notes": ["Past the top further bonds part, to give SiH2N(C(CH3)(NCH3))(CH3)*, so the path doesn't end at the equation's products, and any backward rate follows only from detailed balance."], "run_times": ["a search for a fragment's poses with the learned potential PET-MAD (98 atoms): 973 s on 16 vCPUs (Intel Xeon).", "a search for a step's saddles with the learned potential PET-MAD (98 atoms): 2,246 s on 16 vCPUs (AMD EPYC).", "rev-vdW-DF2 search for a saddle and its ends in our DFT code, with the learned potential PET-MAD choosing the steps (98 atoms): 439 s on 16 vCPUs (AMD EPYC).", "rev-vdW-DF2 relaxation of a slab in our DFT code (80 atoms): 40 s on 16 vCPUs (Intel Xeon).", "rev-vdW-DF2 single point on a slab in our DFT code, with a search for lower electronic states, 3 runs (80 to 98 atoms): 25 to 288 s each on 16 vCPUs (AMD EPYC, Intel Xeon).", "r²SCAN+rVV10 single point on a slab in our DFT code, with a search for lower electronic states, 2 runs (80 to 98 atoms): 243 to 281 s each on 16 vCPUs (Intel Xeon).", "optB88-vdW single point on a slab in our DFT code, with a search for lower electronic states, 2 runs (80 to 98 atoms): 48 to 161 s each on 16 vCPUs (Intel Xeon).", "RPBE single point on a slab in our DFT code, with a search for lower electronic states, 2 runs (80 to 98 atoms): 28 to 60 s each on 16 vCPUs (AMD EPYC, Intel Xeon).", "searches for saddles and their ends with a learned potential, and not DFT (98 atoms): 27 s on one shared H100.", "rev-vdW-DF2 force constants of an adsorbate by finite differences in our DFT code, 3 runs (98 atoms): 462 to 656 s each on 16 vCPUs (AMD EPYC, Intel Xeon)."]}